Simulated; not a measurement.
{"formula": "AcMgTcO6", "space_group": "P312", "property": "spin–orbit splittings at the band edges", "method": {"name": "r²SCAN with spin–orbit coupling", "program": "dft", "known_error": "In our tests on 11 semiconductors with no atom heavier than tellurium, r²SCAN's split-off energies were typically 5% under the measured ones (in Carrier and Wei, arXiv:cond-mat/0403409), while its gaps are usually too narrow, and its spin splittings have had only one test against measurement (Sakano et al., arXiv:1205.3005)."}, "notes": ["The bands, and so the gap, were made self-consistent with spin–orbit coupling, with no atom moved.", "Coordinates of k are in the reciprocal axes of the conventional cell.", "The remaining notes are on the crystal's structure and ground state.", "The gap in r²SCAN is typically 20 to 30% too narrow, by our tests.", "With spin–orbit coupling a gap in r²SCAN is usually too narrow, so it needn't be nearer the real one than the gap without."], "structure": {"cell": {"a": 5.221, "c": 5.254}, "sites": [["Mg", "1a", 0, 0, 0], ["Ac", "1d", "1/3", "2/3", 0.5], ["Tc", "1e", "2/3", "1/3", 0], ["O", "6l", 0.3579, 0.0598, 0.7943]], "relaxed_in": "r²SCAN", "starting_structure": "a calculated one from the Alexandria database"}, "values": {"r²SCAN_gap_without_the_coupling_eV": 1.45, "r²SCAN_gap_with_the_coupling_eV": 1.34, "valence_top_at": "near k = (0.23, −0.11, 0.08)", "conduction_bottom_at": "Γ", "valence_spin_splitting_meV": 170, "conduction_spin_splitting_meV": 0, "conduction_spin_splitting_coefficient_α_eV_Å": "under 0.05"}, "ground_state": {"method": "r²SCAN", "program": "dft", "energy_above_hull_meV_per_atom": 50, "magnetic_order": "none"}, "notes_on_the_results": {"notes": ["Without the coupling, neither edge is a threefold level that lies clear of the other bands, so no split-off energy is given.", "Spins at the valence edge: the band's two branches lie 169 meV apart. The edge is a valley away from the k-points at which time reversal makes them meet, so it has no linear coefficient. Of such points the band comes nearest to the edge at Γ, 86 meV lower, near which its branches part by 2αk, with α of 0.54 eV Å across [0 0 1] and next to nothing along it.", "Spins at the conduction edge: the band's two branches lie within 1 meV of each other. Near Γ they have no splitting that is linear in k, or one with a coefficient under 0.05 eV Å. The fit gives about 0.015, which is too small to be resolved here."]}, "run_times": {"this_property": ["r²SCAN+SOC single point with band energies (9 atoms, 81 k-points, with a search for the band edges over many further k-points): 53 s on 16 vCPUs (Intel Xeon)."]}}